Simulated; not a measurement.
{"formula": "SrPd2As2", "space_group": "P4/nmm", "property": "plasma frequency and Fermi velocity", "method": {"name": "r²SCAN", "program": "The DFT code and BoltzTraP2 26.3.1", "known_error": "In our tests on 28 metals, its plasma frequencies missed the measured ones by 13% in the median and were mostly too high, most of all in the magnets Fe and FeSn, at 1.7 and 2.6 times the measured."}, "notes": ["BoltzTraP2 interpolated the bands from 660 irreducible k-points. The sums over the Fermi surface are at 300 K, without spin–orbit coupling. The plasma frequency is Drude's, unscreened. All electrons are taken to have one mean free path λ, which isn't calculated. Correlations that make electrons heavier are left out."], "structure": {"origin_choice": 2, "cell": {"a": 4.462, "c": 10.041}, "sites": [["Sr", "2c", 0.25, 0.25, 0.251], ["Pd", "2a", 0.75, 0.25, 0], ["Pd", "2c", 0.25, 0.25, 0.6204], ["As", "2b", 0.75, 0.25, 0.5], ["As", "2c", 0.25, 0.25, 0.8705]], "relaxed_in": "r²SCAN", "starting_structure": "a calculated one from the Alexandria database"}, "values": {"plasma_frequency_eV": 4.05, "rms_fermi_velocity_1e5_m_per_s": 5.18, "resistivity_times_mean_free_path_1e-16_ohm_m2": 17.6, "lowest_plasma_frequency_eV": 2.18, "highest_plasma_frequency_eV": 4.72, "resistivity_times_mean_free_path_along_best_axis_1e-16_ohm_m2": 13.2, "resistivity_times_mean_free_path_along_worst_axis_1e-16_ohm_m2": 53.3}, "ground_state": {"method": "r²SCAN", "program": "dft", "energy_above_hull_meV_per_atom": 8, "magnetic_order": "none"}, "notes_on_the_results": {"notes": ["The plasma frequency is 4.72 eV in the ab plane and 2.18 along c, with a root mean square of 4.05. On their own k-mesh, these sums have 0.47 states per eV and atom at the Fermi level.", "The resistivity times λ is 13.2 × 10⁻¹⁶ Ω m² in the ab plane and 53.3 along c, with a harmonic mean of 17.6.", "The remaining notes are on the crystal's structure and ground state.", "Another structure of this formula, one from the Materials Project in space group I4/mmm, lies 8 meV per atom below the crystal."]}, "run_times": {"this_property": ["r²SCAN single point with band energies (10 atoms, 256 k-points, bands at 50 k-points): 33 s on 4 vCPUs (Intel Xeon).", "r²SCAN single point with band energies, 6 runs (10 atoms, 256 k-points): from 8 s (bands at 115 k-points) to 24 s (bands at 320 k-points) on 16 vCPUs, summing to 99 s.", "BoltzTraP2, band interpolation and Boltzmann transport, 4 runs (10 atoms, 5 bands): from 6 s (50 irreducible k-points) to 7 s (115 irreducible k-points) on 4 vCPUs (AMD EPYC), summing to 25 s.", "Together these used 30 vCPU-minutes."]}}